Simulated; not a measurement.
{"formula": "Sc2CoIr", "space_group": "Fm-3m", "property": "magnetic ground state among collinear orders", "method": {"name": "r²SCAN", "program": "dft", "known_error": "On metals of V to Ni other than oxides and halides in our tests, it told rightly whether a magnet has a net moment or is an antiferromagnet in 82 of 96, made strong magnets' net moments 14% too large on average, and gave moments to 13 of 22 that have no magnetic order. Its competing phases and elements may have used any of our builds. Put on one zero, their energies agreed within 0.13 meV per atom in nine of ten, but about one magnetic run in fifty ended in another state."}, "notes": ["The moments are spins alone, and a site's is that within a sphere whose radius is about 0.4 of its atom's shortest bond.", "The values with spin–orbit coupling rest on a further run, with no atom moved and the spins started along c. All the others leave it out.", "Plain r²SCAN's moments in the antiferromagnetic metals that we tested were about right where the measured ones are large, but 1 to 2 μB too high where those are about 2 μB or less. Plain r²SCAN also gives moments, small or large, to many metals that have no magnetic order."], "caution": "Some of these results are doubtful; see the notes after them.", "values": {"magnetic_order": "antiferromagnetic", "kind_of_order_is_decided_in_this_method": true, "net_moment_μB_per_formula_unit": 0.0, "site_moments_μB": {"Co": [1.34, -1.34], "Ir": [0.08, -0.08]}, "with_spin_orbit": {"sizes_of_spin_moments_μB": {"Co": 1.34}}, "without_it_on_the_same_k_points": {"sizes_of_spin_moments_μB": {"Co": 1.35}}, "list_of_orders": [{"order": "the ground state's order (spins opposed in 2/3 of the Co–Co pairs at 4.50 Å and none at 6.37 Å)", "energy_meV_per_magnetic_atom": -31}, {"order": "parallel spins", "energy_meV_per_magnetic_atom": 0}, {"order": "spins opposed in 2/3 of the Co–Co pairs at 4.50 Å and 1/3 at 6.37 Å", "energy_meV_per_magnetic_atom": 12.9}, {"order": "spins opposed in half of the Co–Co pairs at 4.50 Å and all at 6.37 Å", "energy_meV_per_magnetic_atom": 144}]}, "structure": {"cell": {"a": 6.37}, "sites": [["Sc", "8c", 0.25, 0.25, 0.25], ["Co", "4a", 0, 0, 0], ["Ir", "4b", 0.5, 0.5, 0.5]], "relaxed_in": "r²SCAN", "starting_structure": "a calculated one from the Open Quantum Materials Database"}, "ground_state": {"method": "r²SCAN", "program": "dft", "energy_above_hull_meV_per_atom": 0}, "notes_on_the_results": {"notes": ["By their coarse meshes of k-points, the list's energies can be several meV off.", "Spins are opposed in 2/3 of the Co–Co pairs at 4.50 Å and in none at 6.37 Å. The spins form alternating (100) layers, 3.2 Å apart.", "This is the lowest state found from five collinear starts. The list's distances and energies, per Co, are from rougher runs with fewer k-points, on the structure relaxed from parallel spins. With the two compared states relaxed and with the full k-points, this state lies 33 meV per Co below parallel spins. The list leaves out the state without moments, which lies at +241.", "In its magnetic order, a distortion strains the crystal by up to 0.3%, which is averaged out in the structure that is given."]}}